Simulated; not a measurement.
{"formula": "Y2Pd3AlSi4", "space_group": "P-4m2", "property": "optical response and colour of a metal", "method": {"name": "r²SCAN", "program": "dft", "known_error": "In our tests on 21 metals, its reflectance near 633 nm missed the measured one by 4 percentage points in the median, but by 19 to 28 in copper, TiN and AuAl₂, and in an earlier test by 38 in VN."}, "notes": ["The spectrum is that of independent particles, without local fields or spin–orbit coupling. The free electrons' damping isn't calculated, but taken as 0.1 eV. The transitions between bands are smeared by 0.1 eV, and their lifetimes, which would smooth peaks and dips, are left out.", "A reflectance is a flat surface's at normal incidence, and the colour is that of its mirror reflection in daylight. They and ε are means over polarisations. The film is free-standing and has that mean ε, and the sunlight is AM1.5G. The sphere is far smaller than the wavelength, and a value for a range is a mean over photon energy.", "The lowest plasmon is taken as the first energy at which ε₁ rises through zero with an ε₂ under 2, or under 5 if that zero is sharp. The strongest peak of energy loss can lie far higher. Over 8 eV ε₁ often grazes zero, so the plasmon can be many eV wide, and another zero could have counted. Its energy hasn't been tested against measurement."], "values": {"unscreened_plasma_energy_of_free_electrons_eV": 4.18, "least_unscreened_plasma_energy_over_polarisations_eV": 2.69, "polarisation_of_plasmon_and_onset": "across c", "lowest_plasmon_eV": 16.44, "interband_onset_eV": null, "reflectance_percent": {"450 nm": 46, "550 nm": 49, "633 nm": 47, "650 nm": 47}, "permittivity_at_633_nm": {"ε1": 4.9, "ε2": 17}, "interband_ε2": {"0.5 eV": 49, "0.75 eV": 30, "1 eV": 26, "1.25 eV": 21, "1.5 eV": 15, "2 eV": 17, "3 eV": 13, "5 eV": 8.2}, "colour_CIELAB": {"L*": 75, "a*": -2, "b*": 2, "C*": 3}, "sunlight_absorbed_by_an_opaque_piece_percent": 47, "daylight_through_a_10_nm_film_percent": 26, "width_of_hyperbolic_range_eV": 0.0, "absorption_of_a_small_sphere_in_water_um2_per_um3": {"400 to 700 nm": 15, "700 to 1350 nm": 7.2}, "mean_interband_ε2_from_800_to_2500_nm": 26}, "structure": {"cell": {"a": 3.979, "c": 10.816}, "sites": [["Y", "2g", 0, 0.5, 0.2476], ["Pd", "1a", 0, 0, 0], ["Pd", "2g", 0, 0.5, 0.6326], ["Al", "1b", 0.5, 0.5, 0], ["Si", "1c", 0.5, 0.5, 0.5], ["Si", "1d", 0, 0, 0.5], ["Si", "2g", 0, 0.5, 0.8545]], "relaxed_in": "r²SCAN", "starting_structure": "a calculated one from the Alexandria database"}, "ground_state": {"method": "r²SCAN", "program": "dft", "energy_above_hull_meV_per_atom": 44, "magnetic_order": "none"}, "notes_on_the_results": {"notes": ["The free electrons' plasma energy is 4.18 eV (4.8 across c and 2.7 along c). The plasmon is given for light polarised across c, where the crystal conducts best. That polarisation's ε₁ first rises through zero at 1.58 eV, but with an ε₂ of 16 that is too damped to count as a plasmon. The lowest zero that is sharp, or has little loss, is the plasmon at 16.44 eV.", "For light polarised across c, the ε₂ of the transitions between bands is already over 1 at 0.3 eV, the lowest energy that is looked at, so no onset is given. A clear window, in which it stays under 1 just above the plasmon, is looked for only where the plasmon lies under 5 eV.", "The absorption of a small sphere of it in water has no strong, clear peak between 0.5 and 5 eV, but rises to 58 μm² per μm³ by 5 eV. The sphere's plasmon needs ε₁ near −3.5 and a small ε₂.", "From 5.87 eV to 6.83 eV, ε₁ is negative for one polarisation and positive for another, and that is the widest of several such stretches. But to count as hyperbolic it has to be larger in size than ε₂ in both, and no such range is 0.05 eV wide. Within that stretch it comes nearest at 6.40 eV, where ε is 1.0 + 6.7i across c and −1.0 + 6.4i along c."]}, "run_times": {"this_property": ["r²SCAN single point with independent-particle optics (10 atoms, 384 k-points, 192-point k-mesh for the optics, 125 bands, k·p interpolation between the k-points): 76 s on 4 vCPUs (AMD EPYC)."]}}